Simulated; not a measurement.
{"formula": "K3Nb3O6(BO3)2", "space_group": "P31m", "property": "Seebeck coefficient against doping and temperature", "of": {"carriers": "electrons"}, "method": {"name": "Boltzmann equation at a constant relaxation time, on HSE06's bands with spin–orbit coupling, as our own script fitted them to its levels and r²SCAN's", "program": "The DFT code and BoltzTraP2 26.3.1", "known_error": "In our only tests with gaps over 1 eV in r²SCAN, on three oxides and TiCoSb, whose gaps reach 2.2 eV, it fell short of all 14 measured coefficients, typically by a third."}, "notes": ["BoltzTraP2 interpolated the bands from 81 k-points that symmetry leaves distinct, and misses further points near the edges by about 3 meV.", "Each mass is that of one parabolic band with as many electrons and the same conductivity or Seebeck coefficient.", "The values without an axis are for grains of all orientations side by side.", "While one sign of carrier conducts, the coefficient depends on how the relaxation time changes with energy, and not on its length. The second set of values has scattering in proportion to the density of states, which in doped crystals missed measurements by more, nearly always falling short, and sometimes had the wrong sign.", "Doping only moves the Fermi level in the static crystal's bands, which is crude at 10²¹ per cm³. Phonon drag and polarons are left out, and whether the crystal can be so doped or so heated isn't calculated.", "The remaining notes are on the crystal's structure and ground state.", "The gap in r²SCAN is typically 20 to 30% too narrow, by our tests."], "caution": "Some of these results are doubtful; see the notes after them.", "structure": {"cell": {"a": 8.802, "c": 3.954}, "sites": [["K", "3c", 0.4039, 0, 0], ["Nb", "3c", 0.7538, 0, 0.4809], ["B", "2b", "1/3", "2/3", 0.5172], ["O", "3c", 0.1796, 0, 0.5126], ["O", "3c", 0.7379, 0, 0.0157], ["O", "6d", 0.1879, 0.6847, 0.5177]], "relaxed_in": "r²SCAN", "starting_structure": "a calculated one from the Materials Project"}, "values": {"net_doping_per_cm3": [1e+18, 1e+19, 1e+20, 1e+21], "seebeck_coefficient_microvolt_per_K": {"300 K": [-459, -266, -108, -35], "600 K": [-573, -377, -198, -81], "900 K": [-648, -451, -263, -118]}, "seebeck_coefficient_with_scattering_by_density_of_states_microvolt_per_K": {"300 K": [-402, -210, -53, -18], "600 K": [-492, -295, -114, -31], "900 K": [-554, -357, -169, -53]}, "seebeck_coefficient_by_axis_microvolt_per_K": {"a": {"300 K": [-454, -260, -95, -1], "600 K": [-548, -351, -167, -34], "900 K": [-604, -407, -216, -59]}, "c": {"300 K": [-464, -271, -117, -46], "600 K": [-590, -394, -217, -95], "900 K": [-671, -474, -286, -134]}}, "conductivity_over_relaxation_time_1e18_per_ohm_m_s": {"300 K": [0.039, 0.38, 3.5, 22], "600 K": [0.033, 0.33, 3.1, 22], "900 K": [0.028, 0.28, 2.7, 21]}, "conductivity_over_relaxation_time_by_axis_1e18_per_ohm_m_s": {"a": {"300 K": [0.026, 0.26, 2.3, 7.9], "600 K": [0.02, 0.2, 1.7, 7.5], "900 K": [0.015, 0.15, 1.3, 6.7]}, "c": {"300 K": [0.063, 0.63, 6.1, 51], "600 K": [0.06, 0.59, 5.8, 51], "900 K": [0.056, 0.56, 5.5, 51]}}, "fermi_level_above_the_conduction_band_bottom_eV": {"300 K": [-0.07, -0.01, 0.09, 0.29], "600 K": [-0.21, -0.09, 0.05, 0.28], "900 K": [-0.38, -0.2, -0.01, 0.26]}, "conductivity_mass_in_electron_masses": {"300 K": [0.73, 0.74, 0.8, 1.3], "600 K": [0.84, 0.85, 0.91, 1.3], "900 K": [0.99, 0.99, 1.0, 1.3]}, "seebeck_mass_in_electron_masses": {"300 K": [0.77, 0.77, 0.85, 1.2], "600 K": [0.93, 0.94, 1.0, 1.4], "900 K": [1.1, 1.1, 1.2, 1.5]}, "highest_power_factor_over_relaxation_time_1e10_W_per_m_K2_s": {"300 K": 5.3, "600 K": 15, "900 K": 30}, "doping_at_that_power_factor_per_cm3": {"300 K": 4e+20, "600 K": 4e+20, "900 K": 1e+21}, "seebeck_coefficient_at_that_power_factor_microvolt_per_K": {"300 K": -69, "600 K": -117, "900 K": -118}, "with_a_coefficient_of_at_least_100_microvolt_per_K": {"highest_power_factor_over_relaxation_time_1e10_W_per_m_K2_s": {"300 K": 4.2}, "doping_at_that_power_factor_per_cm3": {"300 K": 1e+20}, "seebeck_coefficient_at_that_power_factor_microvolt_per_K": {"300 K": -101}}, "gap_of_these_bands_eV": 3.91}, "ground_state": {"method": "r²SCAN", "program": "dft", "energy_above_hull_meV_per_atom": 0, "magnetic_order": "none"}, "notes_on_the_results": {"notes": ["The bands are r²SCAN's, corrected by a fit to HSE06's own levels at 48 k-points. Near the edges the fit misses a point that is left out of it by about 10 meV, on average.", "The bands have a gap of 3.91 eV, against a gap of 2.93 eV in r²SCAN with spin–orbit coupling.", "Within 0.3 eV of their bottom, the conduction bands have minima at Γ (one valley) and at M (3 valleys, in one spin–orbit branch, 0.18 eV higher). Valleys with a barrier of under 15 meV between them count as one. Where the coupling parts the spins, a valley that is named for a point may lie beside it.", "The highest power factor is sought among the dopings of 10¹⁷ to 10²¹ per cm³ that give the coefficient the carriers' own sign, and leave the Fermi level within 0.5 eV of the gap. At 900 K it is still rising at one of those limits. At 300 K its coefficient is under 100 μV/K in size, so the carriers' own conduction of heat would leave a poor thermoelectric."]}, "run_times": {"this_property": ["r²SCAN+SOC single point with band energies, 6 runs (20 atoms, 54 k-points): from 13 s (bands at 3 k-points) to 45 s (bands at 53 k-points) on 16 vCPUs (AMD EPYC), summing to 2.6 min.", "Gaussian-process model of a hybrid's correction to the bands, 4 runs: 1 to 2 s each on 4 vCPUs (AMD EPYC), summing to 7 s.", "HSE06+SOC single point with band energies, 4 runs (20 atoms, 20 k-points, light settings): from 5.0 min (bands at 9 k-points) to 6.1 min (bands at 12 k-points) on 16 vCPUs, summing to 22 min.", "BoltzTraP2, band interpolation and Boltzmann transport (20 atoms, 36 bands, 81 irreducible k-points): 7 s on 4 vCPUs (AMD EPYC).", "BoltzTraP2, band interpolation and search for valleys (20 atoms, 36 bands, 81 irreducible k-points): 3 s on 4 vCPUs (AMD EPYC).", "Together these used 6.5 vCPU-hours."]}}